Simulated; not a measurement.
{"film": "amorphous InGaZnO₄ (cooled at 3 K/ps)", "defect": "one added H", "method": "Plane-wave PAW DFT in VASP 6.6.1, with the potentials In_d, Ga_d_GW, Zn, O and H, at 450 eV, in a periodic amorphous cell of about 72 metal atoms, made self-consistent at the one k-point (¼, ¼, ¼). Each run begins with a rough one in PBEsol, which in a charged cell gives a BRMIX warning, as it starts from neutral atoms. Every run is a single point at a structure that r²SCAN relaxed in our DFT code, in a cell that a learned potential had quenched. A defect's structure is a minimum from a search about one site. It needn't be the lowest there, nor its charge the stable one. The cell has one defect for about 100 O, and a uniform background cancels any charge. Its O are matched to the perfect film's by the least movement, which also names any vacant site, and a distance from the defect is from the nearest of that site and its H. r²SCAN and LAK are meta-GGAs, and HSE06 is a screened hybrid. A quadrupole coupling, as NMR sees it, is C_Q = eQV_zz/h, where V_zz is the largest principal value in size of the electric field gradient at the nucleus, with the atoms at rest and no spin. η is that tensor's asymmetry, from 0 to 1, and near 1 the sign of C_Q means little. Q is 2.85783 for ²H, −25.58 for ¹⁷O, 772 for ¹¹⁵In, 107 for ⁷¹Ga and 122 for ⁶⁷Zn, in mb (Pyykkö, Mol. Phys. 116, 1328, 2018), the last good to 8%. The cores are frozen, so their polarisation is left out. The atoms described are any H, any hydroxyl's O, the nearest metal to any H on metal and, where electrons are trapped, the nearby metal or pair of metals whose spheres gain most s electrons in r²SCAN. Beside an H, those must also match the metals that hold the electrons in our DFT code. If that leaves no O or no metal, the most changed one is added, which is that within 4 Å whose 1s level the defect moves most, up or down. In, Ga and Zn count as bonded to O within 2.65, 2.35 and 2.5 Å, and to H within 2.45, 2.2 and 2.25, and H to O within 1.3.", "film's_making": "The film is modelled by 8 cubic, periodic and stoichiometric cells of 168 atoms, with no surface and no hydrogen of their own. A learned potential cooled each from a melt, at 3 K/ps from 1,900 to 700 K, at no pressure. r²SCAN relaxed the cells to zero pressure, though a cube keeps a shear stress of about 1 GPa, and aged them: it put a vacancy (neutral, and +2) or a proton at each O, or a hydride beside each metal atom, relaxed, undid that and relaxed again, and kept any form that was over 0.04 eV lower with no O–O or metal–metal bond. A wider search can still find lower ones. A sputtered or ALD film isn't made so, and its structure may differ.", "known_errors": "Against PySCF's r²SCAN with all electrons in 11 small molecules, the gradients at In, Ga and Zn were on average 10 to 12% too small with the usual potentials, and 2 to 4% with semicore ones, which free the next s and p shells. With either they were about 4% too small at O, and 3% too large at H. In four cells of amorphous InGaZnO₄, semicore potentials raised In's by 10%, Ga's by 9% and Zn's by 4%. No value here is corrected for that. In five defects' cells with the usual potentials, a cutoff of 600 eV or four k-points moved an element's in r²SCAN by under 1% on average. No larger cell was tried, and no second code has repeated a film.", "lab_check": "Against seven measured couplings of Zn, Ga and O in crystalline oxides and hydroxides, r²SCAN's median miss was 20%, which misses our bar of 15%, LAK's 20% and HSE06's 18%. r²SCAN's were 20 to 26% too small at three Ga, 43% at the one Zn, and up to 17% too large at three O. With semicore potentials, which we tried afterwards, its median miss was 18%. We found none at In or H, or in a film.", "series": "Quadrupole couplings: added H atoms in amorphous InGaZnO₄ (cooled at 3 K/ps)", "cell": {"name": "cell 1, site 120", "atoms_with_no_defect": "In24 Ga24 Zn24 O96", "side_Å": 12.86, "film's_density_g/cm³": 5.88}, "charge": "−1", "hydrogen_is": "a hydroxyl", "atoms_within_4_Å_of_the_defect_or_described_below,_by_their_numbers_in_this_cell,_xyz_in_Å": "H 168: 0.00 0.00 0.00; O 86: 0.75 0.45 0.47; O 107: -0.86 -1.14 -1.15; O 120: -0.85 1.66 -1.62; In 14: 1.97 -1.52 0.29; Zn 61: 0.16 1.28 2.21; In 11: 1.08 2.21 -0.76; O 75: -0.06 -2.26 1.29; Ga 40: -1.32 0.05 -2.48; Zn 59: -2.22 1.72 -0.19; In 13: -2.08 -1.98 0.33; O 88: -2.80 0.09 0.75; O 103: 2.10 -1.24 -1.83; O 151: -1.46 2.26 1.68; In 1: 0.36 -2.43 -2.34; Ga 25: 0.53 -1.78 2.95; O 159: -0.09 -0.15 3.52; O 126: 2.31 -1.65 2.40; O 134: 1.55 -3.44 -0.61; O 117: 2.74 1.87 -1.91; O 119: -0.39 -0.95 -3.72; O 118: 1.93 3.32 0.79; In 20: 4.57 -0.22 -0.17", "about_this_form": ["A wider search in r²SCAN has since found a lower form at this site and charge.", "In r²SCAN this form's highest filled level lies over the conduction edge or within 0.3 eV of it, so in a larger cell the band may take its electrons.", "Its H is bonded as at charge +1, and metals nearby trap the two further electrons. Except in Ga-rich films with no In, such forms nearly always lie over their site's form at +1 in HSE06, even with the Fermi level at the conduction edge."], "nuclei": [{"nucleus": "²H of atom 168", "is": "a hydroxyl's H", "neighbours_(and_how_many_O_each_metal_has)": "nearest O at 0.990 and 1.84 Å; its O has Zn at 2.02 Å (4 O), In at 2.17 Å (5 O), In at 2.32 Å (5 O)", "C_Q_MHz": {"r²SCAN": 0.22, "LAK": 0.219, "HSE06": 0.222}, "η": {"r²SCAN": 0.04, "LAK": 0.05, "HSE06": 0.04}}, {"nucleus": "¹⁷O of atom 86", "is": "a hydroxyl's O", "neighbours_(and_how_many_O_each_metal_has)": "Zn at 2.02 Å (4 O), In at 2.17 Å (5 O), In at 2.32 Å (5 O); H at 0.990 Å", "from_the_defect_Å": 0.99, "in_the_perfect_film": "Zn at 1.89 Å (4 O), In at 2.04 Å (6 O), In at 2.04 Å (5 O)", "moved_from_there_Å": 0.29, "in_the_perfect_film_in_r²SCAN": {"C_Q_MHz": 5.73, "η": 0.32}, "C_Q_MHz": {"r²SCAN": -4.68, "LAK": -5.02, "HSE06": -4.67}, "η": {"r²SCAN": 0.27, "LAK": 0.21, "HSE06": 0.3}}, {"nucleus": "¹¹⁵In of atom 20", "is": "a metal with a share of the trapped electrons", "neighbours": "O at 2.19, 2.31, 2.32 and 2.33 Å; nearest metal In at 2.95 Å", "from_the_defect_Å": 4.58, "in_the_perfect_film": "O at 2.09, 2.14, 2.16, 2.17 and 2.23 Å; nearest metal Zn at 2.89 Å", "moved_from_there_Å": 0.23, "s_electrons_gained_in_r²SCAN": 0.21, "in_the_perfect_film_in_r²SCAN": {"C_Q_MHz": 372, "η": 0.19}, "C_Q_MHz": {"r²SCAN": 336, "LAK": 335, "HSE06": 352}, "η": {"r²SCAN": 0.89, "LAK": 0.96, "HSE06": 0.92}}, {"nucleus": "¹¹⁵In of atom 14", "is": "a metal with a share of the trapped electrons", "neighbours": "O at 2.13, 2.14, 2.16, 2.32 and 2.38 Å; nearest metal In at 2.95 Å", "from_the_defect_Å": 2.51, "in_the_perfect_film": "O at 2.04, 2.14, 2.15, 2.16, 2.23 and 2.40 Å; nearest metal Ga at 2.92 Å", "moved_from_there_Å": 0.76, "s_electrons_gained_in_r²SCAN": 0.06, "in_the_perfect_film_in_r²SCAN": {"C_Q_MHz": 211, "η": 0.99}, "C_Q_MHz": {"r²SCAN": 269, "LAK": 268, "HSE06": 285}, "η": {"r²SCAN": 0.68, "LAK": 0.62, "HSE06": 0.66}}], "other_atoms_within_4_Å": {"columns": "the atom (and its neighbours), its distance from the defect in Å, C_Q in MHz in the perfect film in r²SCAN, the same here in r²SCAN, LAK and HSE06, and η here in r²SCAN", "rows": ["O 107 (In2Ga, was In3Ga) 1.84 2.09 2.98 2.73 3.19 0.39", "O 120 (InGaZn2) 2.47 3.23 3.23 3.11 3.33 0.64", "Zn 61 (4 O) 2.56 -12.1 -12.8 -13.1 -13.3 0.59", "In 11 (5 O) 2.57 -195 85 84 90 0.45", "O 75 (In3Ga) 2.61 -1.88 -1.81 -1.68 -1.90 0.60", "Ga 40 (4 O) 2.81 25.0 22.4 22.4 23.1 0.42", "Zn 59 (4 O) 2.81 -15.6 16.1 16.5 16.5 0.77", "In 13 (6 O) 2.89 155 -157 -156 -162 0.85", "O 88 (In2Zn) 2.90 4.29 4.47 4.14 4.74 0.57", "O 103 (In2Zn2) 3.05 1.43 -1.64 -1.53 -1.82 0.16", "O 151 (InGaZn2) 3.17 2.39 2.43 2.29 2.49 0.34", "In 1 (6 O) 3.39 -193 -152 -150 -160 0.91", "Ga 25 (4 O) 3.49 18.3 14.9 14.6 15.2 0.53", "O 159 (InGaZn) 3.52 -2.48 -2.33 -2.20 -2.40 0.89", "O 126 (InGa2) 3.72 4.13 4.27 3.89 4.42 0.56", "O 134 (In3Zn) 3.82 -2.27 2.15 2.04 2.24 0.71", "O 117 (InZn2) 3.83 3.49 4.20 3.85 4.43 0.04", "O 119 (InGa2) 3.86 4.34 3.92 3.67 4.08 0.31", "O 118 (InGaZn) 3.92 5.02 5.31 4.94 5.52 0.71"]}, "run_times": ["r²SCAN ground state, with core levels and field gradients, in VASP, 2 runs (168 to 169 atoms): 471 to 716 s each on 16 vCPUs (AMD EPYC, Intel Xeon).", "LAK ground state, with core levels and field gradients, in VASP (169 atoms): 931 s on 16 vCPUs (AMD EPYC).", "HSE06 ground state, with core levels and field gradients, in VASP (169 atoms): 3,996 s on 16 vCPUs (Intel Xeon)."]}